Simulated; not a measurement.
{"formula": "C5H11CuN3O3", "space_group": "P-1", "property": "refractive index and optical absorption", "method": {"name": "r²SCAN+rVV10 by independent particles, moved to HSE06's gap, without excitons, local fields, phonons or spin–orbit coupling", "program": "dft", "known_error": "We have no test on magnets, and in our tests on 54 other crystals with direct gaps over 1.2 eV, it missed the refractive index measured below the gap by 3% on average."}, "notes": ["The onsets share the error of HSE06's gap. In our tests on nine magnetic oxides of copper, HSE06's gap was always wider than the measured one, by 1.4 eV on average.", "Coordinates of k are in the reciprocal axes of the conventional cell.", "The remaining notes are on the crystal's structure and ground state.", "r²SCAN binds monovalent Cu in oxides too weakly against divalent Cu and the metal, by about 0.1 eV for each Cu atom in our test against measurement. So it makes Cu₂O unstable against CuO and Cu, though the real one is stable.", "Without a U, the gap in r²SCAN+rVV10 of a compound with moments on an open d shell can be several times too narrow.", "r²SCAN+rVV10 can choose the wrong magnetic order, or give one to a crystal that really has none."], "caution": "Some of these results are doubtful; see the notes after them.", "values": {"refractive_index_at_long_wavelengths": 1.65, "electronic_permittivity": 2.73, "refractive_index_at_589_nm": 1.68, "refractive_index_at_589_nm_by_polarisation": {"at 30° from a": 1.5, "at 34° from b": 1.71, "at 36° from c": 1.8}, "birefringence_at_long_wavelengths": 0.268, "birefringence_at_589_nm": 0.297, "abbe_number": 37, "onset_of_direct_absorption_at_1_per_μm_eV": 4.47, "onset_above_band_gap_eV": 0.02, "onset_of_direct_absorption_at_10_per_μm_eV": 4.47, "direct_absorption_at_589_nm_per_μm": 0, "efficiency_of_an_ideal_solar_cell_0.5_μm_thick_by_direct_absorption_percent": 0.0}, "structure": {"cell": {"a": 3.674, "b": 7.447, "c": 14.297, "alpha": 97.8, "beta": 90.3, "gamma": 98.56}, "sites": [["Cu", "2i", 0.1308, 0.4144, 0.4048], ["C", "2i", 0.2008, 0.3615, 0.2031], ["C", "2i", 0.221, 0.2408, 0.5787], ["C", "2i", 0.2304, 0.3086, 0.0354], ["C", "2i", 0.368, 0.1265, 0.2758], ["C", "2i", 0.4633, 0.122, 0.8301], ["O", "2i", 0.1115, 0.3849, 0.5375], ["O", "2i", 0.1538, 0.4235, 0.1192], ["O", "2i", 0.4739, 0.9587, 0.2637], ["N", "2i", 0.1333, 0.4715, 0.278], ["N", "2i", 0.307, 0.1976, 0.1977], ["N", "2i", 0.3383, 0.1973, 0.3637], ["H", "2i", 0.0143, 0.1165, 0.5688], ["H", "2i", 0.0552, 0.5888, 0.2618], ["H", "2i", 0.0568, 0.175, 0.0296], ["H", "2i", 0.17, 0.3809, 0.9772], ["H", "2i", 0.275, 0.28, 0.6546], ["H", "2i", 0.2543, 0.0328, 0.863], ["H", "2i", 0.2835, 0.8508, 0.1269], ["H", "2i", 0.3694, 0.2513, 0.8221], ["H", "2i", 0.4824, 0.2067, 0.55], ["H", "2i", 0.4096, 0.1144, 0.4092], ["H", "2i", 0.5177, 0.2885, 0.0353]], "relaxed_in": "r²SCAN+rVV10", "starting_structure": "a measured one from the Crystallography Open Database"}, "ground_state": {"method": "r²SCAN+rVV10", "program": "dft", "energy_above_hull_meV_per_atom": 234, "magnetic_order": "antiferromagnetic"}, "notes_on_the_results": {"notes": ["Every transition is moved up by 2.41 eV, which makes the least direct gap 4.47 eV, as in HSE06. The band gap in HSE06 is 4.44 eV, and without phonons nothing is absorbed between the two.", "The transition across r²SCAN+rVV10's least direct gap, at the zone-boundary point k = (0, 0, 0.5), is weak: its Kane energy 2|p|²/m is 0.21 eV, as a mean over polarisations. The first transition at that point whose mean Kane energy is 1 eV or more lies 3.03 eV higher. But absorption is strong just above that gap, so the transition across the least direct gap doesn't describe the edge.", "Some polarisation reaches 1 per μm at 4.47 eV, but from 5.07 to 5.50 eV none does, and only at 6.22 eV do they all. The first polarisation lies at 34° from c and the last at 42° from a, 71° apart. In between, the strongest absorption falls back to 0.00 per μm, at 5.16 eV.", "Up to 11 eV, the mean ε₂, smoothed by 0.1 eV, has peaks of 1.7 at 7.2 eV, 2.2 at 7.6 eV, 2.7 at 8.6 eV and 1.5 at 9.8 eV.", "The shift exceeds the gap that it corrects, so the strength of the absorption near the edge is uncertain. Where that absorption is strong, the index is uncertain too, even at long wavelengths. In a magnet one shift for all transitions is crude, and those within an ion's own shell, which colour many such crystals, are missing. Local fields, which are strong in a molecule or a molecular ion, would lower the index most along its bonds, and can halve the birefringence, though they hardly changed a carbonate's.", "A weaker band lies below the main absorption, and the onset at 1 per μm may be either's.", "The remaining notes are on the crystal's structure and ground state.", "Its volume ends 9% smaller than in the measured structure from which it began. The calculation leaves out thermal and zero-point expansion."]}, "run_times": {"this_property": ["HSE06 single point with band energies (46 atoms, 24 k-points, bands at 7 k-points, spin-polarised): 6.4 min on 16 vCPUs (Intel Xeon).", "r²SCAN+rVV10 single point with independent-particle optics (46 atoms, 112 k-points, 56-point k-mesh for the optics, 184 bands, k·p interpolation between the k-points, spin-polarised): 2.7 min on 16 vCPUs (Intel Xeon).", "r²SCAN+rVV10 single point with independent-particle optics (46 atoms, 112 k-points, 1 k-point for the optics, 58 empty bands, spin-polarised): 3.1 min on 16 vCPUs (AMD EPYC).", "Together these used 3.2 vCPU-hours."]}}